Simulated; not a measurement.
{"material": "amorphous Ti₆₈Nb₃₂ oxide", "nominal_atomic_percent": {"Nb": 10.13, "O": 68.35, "Ti": 21.52}, "how_its_cells_were_made": "The learned potential PET-MAD-S 1.6 cooled 6 melts of about 99 atoms (starting temperature 3200 to 3500 K) at 70 to 77 K/ps, with its pressure corrected to DFT's, to 45% of their starting temperature, and then to 300 K in a few ps. VASP, in r²SCAN+rVV10 without spin, then relaxed each glass's atoms and volume at 0 K. Springs kept the hot anions from pairing. So fast a quench leaves more disorder than a real glass has, and the composition may really crystallise or unmix.", "cell": "Number 3 of 6. One cell's values scatter about the glass's.", "atoms_in_the_cell": {"Nb": 10, "O": 67, "Ti": 21}, "structure": {"method": "A learned potential's quench, last relaxed in r²SCAN+rVV10 by our DFT code.", "cubic_cell_side_angstrom": 10.609, "positions_angstrom": {"Nb": [[10.37, 7.94, 7.4], [9.44, 0.61, 6.12], [6.89, 5.45, 2.57], [5.98, 10.05, 6.25], [6.01, 5.86, 9.81], [5.3, 2.6, 3.1], [6.41, 8.63, 1.88], [0.35, 4.57, 9.9], [9.71, 7.63, 0.84], [6.86, 2.73, 7.31]], "O": [[3.28, 8.62, 7.99], [0.6, 7.25, 5.96], [3.16, 5.65, 1.69], [1.01, 7.56, 1.26], [10.0, 10.47, 4.34], [3.26, 7.83, 3.02], [8.74, 1.99, 4.87], [6.18, 1.49, 6.21], [8.41, 3.51, 8.38], [10.46, 9.78, 6.97], [4.45, 5.69, 5.16], [8.22, 1.11, 7.66], [9.94, 4.79, 5.68], [2.53, 5.72, 7.01], [3.41, 7.74, 10.37], [0.43, 1.01, 1.02], [5.7, 6.97, 2.75], [10.32, 0.41, 9.45], [9.88, 5.9, 0.09], [1.9, 3.59, 5.67], [4.31, 0.21, 6.92], [7.44, 9.38, 3.2], [5.21, 9.19, 4.85], [4.61, 4.35, 10.27], [9.82, 3.88, 3.02], [7.54, 4.13, 6.14], [10.3, 2.08, 7.0], [5.11, 4.62, 2.87], [5.91, 2.02, 9.04], [6.07, 8.92, 7.71], [3.09, 2.2, 10.31], [6.96, 5.08, 0.71], [1.0, 7.57, 8.73], [4.27, 3.06, 4.88], [10.42, 5.18, 8.16], [7.28, 5.69, 8.59], [9.9, 9.43, 1.78], [1.94, 1.11, 5.78], [5.6, 1.93, 1.3], [7.83, 10.21, 5.62], [6.38, 1.16, 3.71], [5.06, 10.26, 9.9], [8.76, 7.04, 7.16], [6.06, 7.68, 10.47], [3.06, 3.2, 7.8], [4.8, 9.46, 2.01], [8.99, 1.21, 2.21], [1.98, 0.69, 8.2], [8.1, 7.22, 1.74], [8.12, 5.69, 3.95], [2.12, 5.26, 9.78], [5.3, 3.93, 7.5], [1.21, 3.79, 1.06], [9.63, 3.23, 0.11], [8.13, 1.32, 10.2], [2.24, 9.98, 0.09], [3.34, 2.96, 2.47], [0.99, 1.87, 3.28], [7.11, 3.53, 3.24], [2.57, 9.27, 5.28], [1.96, 9.85, 2.66], [0.71, 2.78, 9.03], [7.3, 10.01, 0.7], [3.75, 0.86, 3.8], [4.61, 6.51, 8.61], [9.28, 8.73, 10.04], [2.01, 5.68, 4.11]], "Ti": [[2.52, 2.17, 4.29], [8.69, 3.98, 4.45], [0.4, 0.07, 2.78], [9.44, 2.04, 8.94], [10.36, 2.75, 1.76], [2.73, 10.07, 6.92], [4.83, 8.64, 9.16], [1.17, 5.46, 5.63], [8.76, 5.17, 7.3], [4.29, 2.95, 9.14], [2.71, 6.72, 8.66], [9.24, 10.55, 0.33], [3.59, 9.58, 3.85], [3.93, 4.37, 6.22], [3.75, 6.1, 3.41], [1.65, 0.86, 10.08], [2.55, 8.42, 1.23], [1.56, 2.3, 7.18], [8.05, 0.48, 3.63], [6.29, 0.86, 10.59], [3.06, 4.03, 1.01]]}}, "density": {"method": "The volume that VASP's r²SCAN+rVV10 gave after the learned potential's quench.", "known_error": "It was 4% from the measured density (root mean square) in 45 oxide glasses and dense films.", "g_per_cm3": 4.18}, "thermal_conductivity": {"method": "Calculated by the harmonic theory of Allen and Feldman, in r²SCAN+rVV10 without spin, by our plane-wave PAW DFT code. That relaxed the cell's atoms again at its volume, to 0.003 eV/Å, and found its force constants by perturbation theory, at 500 eV and Γ. They were interpolated to 4×4×4 wavevectors, with the long-ranged forces of the Born charges. A mode's diffusivity sums its couplings to the others by the heat flux, and we gave that sum's delta function a Gaussian's standard deviation of 1.2 meV, which is four spacings of the lower half of the modes. The modes have Bose–Einstein statistics, and the structure is frozen at every temperature. Anharmonicity, the long free paths of sound waves, any electrons' heat and a film's interfaces are left out.", "known_error": "It usually reads low, and it failed its check on films. For about 55 bulk oxide glasses at room temperature, it gave a median 0.8 of the measured value, and 0.65 to 1.1 for eight in ten. About a quarter of those were measured as diffusivities, which we multiplied by our own heat capacities. For 19 oxide and nitride films the median was 0.8 too, but that range was 0.5 to 1.6, and it predicted the changes between one laboratory's films no better than assuming none. In–Zn and In–Ga–Zn oxides read 0.45 to 0.75, and no oxide of Hf or Zr could be checked. Other temperatures are nearly unchecked, and the cold values can be much lower still, as Si₃N₄'s was at 100 K.", "at_300_k_w_per_m_k": 1.02, "along_x_y_and_z_at_300_k_w_per_m_k": [1.02, 0.984, 1.07], "by_temperature_w_per_m_k": {"100 K": 0.463, "150 K": 0.678, "200 K": 0.833, "250 K": 0.944, "300 K": 1.02, "400 K": 1.13, "500 K": 1.18, "600 K": 1.22}}, "dielectric_response": {"method": "Perturbation theory in r²SCAN+rVV10 by our DFT code, on a shifted 2×2×2 mesh, with the ions' part from the harmonic modes at Γ. One soft mode can dominate that part in a cell.", "known_error": "These weren't themselves checked against measurements. In 356 oxide cells both constants were a median 2% above those of a method in VASP, whose static constant erred by about 25% against measured oxides. That one was 1.6 to 1.8 times too high for five of nine films with much La or Zr, and only 0.4 to 0.6 of the four highest measured constants, those of Nb₂O₅, SrTa₂O₆, LaLuO₃ and a bismuth borate.", "electronic_dielectric_constant": 5.36, "static_dielectric_constant": 31.0, "mean_born_charges_e": {"Nb": 6.4, "O": -2.66, "Ti": 5.44}}, "run_times": ["r²SCAN+rVV10 relaxation, perturbation theory with a field and Allen–Feldman sums in our DFT code (98 atoms): 581 s on 16 vCPUs (AMD EPYC)."]}